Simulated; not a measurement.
{"formula": "Ti4Mn3Fe", "space_group": "P4/mmm", "property": "relaxed structure and formation energy", "method": {"name": "r²SCAN", "program": "dft", "known_error": "On magnetic metals in our tests, it missed measured formation enthalpies by 0.08 eV per atom and volumes by 2% on average. Its competing phases and elements may have used any of our builds. Put on one zero, their energies agreed within 0.13 meV per atom in nine of ten, but about one magnetic run in fifty ended in another state."}, "notes": ["A learned potential took the relaxation's first steps, and DFT finished it. No distortion of lower symmetry was looked for, except any that an order of spins or orbitals brings, so the crystal may be unstable against one.", "The hull is built from a list of measured and predicted phases of these elements, in the same method. Most of those were relaxed by a learned potential and then loosely by DFT, which in a few left the potential's cell as it was.", "In our tests the cohesive energies of 22 transition metals missed by 0.4 eV per atom on average, and a compound carries its elements' errors in proportion.", "The states at the Fermi level are averaged over about 0.1 eV.", "A label such as Ti1 counts that element's sites, in the structure's order.", "The formation energy is relative to ω-Ti (lower in r²SCAN than its usual form), antiferromagnetic δ-Mn (lower in r²SCAN than its usual form) and ferromagnetic bcc Fe.", "Our list of phases has no other structure of this formula, so none was compared.", "r²SCAN puts the magnetic metals Cr, Fe and Co too low in energy beside many of their compounds, so one that has been made can seem unstable, most of all where that element is among its competing phases. In our tests, the formation energies of CoSb, Co₂P, Zr₂Co, HfCo₂, FeGe, FeSi and Cr₃Si lay about 0.1 to 0.2 eV per atom above measured ones, but those of Pt's alloys with Cr or Fe (CrPt₃, FePt, FePt₃ and Fe₃Pt) lay about as far below.", "r²SCAN can give a metal moments that are too large, or that the real one lacks, and can choose the wrong order."], "caution": "Some of these results are doubtful; see the notes after them.", "values": {"formation_energy_eV_per_atom": -0.146, "energy_above_hull_meV_per_atom": 5, "cohesive_energy_eV_per_atom": 4.28, "band_gap_eV": 0.0, "states_at_fermi_level_per_eV_per_atom": 0.74, "unenhanced_sommerfeld_coefficient_mJ_per_K2_per_mol_of_atoms": 1.76, "density_g_per_cm3": 6.32, "volume_Å3_per_atom": 13.55, "magnetic_order": "ferrimagnetic", "kind_of_order_is_decided_in_this_method": false, "net_moment_μB_per_formula_unit": 2.78, "dimensions_of_bonding": 3, "is_polar": false, "nearest_neighbours_Å": {"Ti–Fe": 2.58, "Ti–Mn": 2.59}, "neighbours": {"Ti1": "8 Mn (4 at 2.59 and 4 at 2.62 Å) and 6 Ti (5 at 3.00 and 1 at 3.08 Å)", "Ti2": "4 Fe at 2.58 Å, 4 Mn at 2.61 Å and 6 Ti (1 at 2.93 and 5 at 3.00 Å)", "Mn1": "8 Ti at 2.62 Å and 6 Mn (4 at 3.00 and 2 at 3.02 Å)", "Mn2": "8 Ti (4 at 2.59 and 4 at 2.61 Å), 1 Fe at 2.98 Å and 5 Mn (4 at 3.00 and 1 at 3.02 Å)", "Fe": "8 Ti at 2.58 Å, 2 Mn at 2.98 Å and 4 Fe at 3.00 Å"}, "lowest_mixture_of_other_formulas": [{"formula": "TiMn", "space_group": "Pm-3m", "share_of_atoms": 0.7, "formation_energy_eV_per_atom": -0.124, "structure_is_by_analogy": true}, {"formula": "Ti6MnFe5", "space_group": "Cmmm", "share_of_atoms": 0.3, "formation_energy_eV_per_atom": -0.215, "structure_is_from": "Alexandria"}], "energy_above_that_mixture_meV_per_atom": 5}, "structure": {"cell": {"a": 3.005, "c": 12.003}, "sites": [["Ti", "2g", 0, 0, 0.1282], ["Ti", "2g", 0, 0, 0.3778], ["Mn", "1c", 0.5, 0.5, 0], ["Mn", "2h", 0.5, 0.5, 0.2514], ["Fe", "1d", 0.5, 0.5, 0.5]], "relaxed_in": "r²SCAN", "before_relaxation": {"source": "a calculated one from the Alexandria database", "space_group": "P4/mmm", "cell": {"a": 2.977, "c": 11.938}, "sites": [["Ti", "2g", 0, 0, 0.1265], ["Ti", "2g", 0, 0, 0.376], ["Mn", "1c", 0.5, 0.5, 0], ["Mn", "2h", 0.5, 0.5, 0.2508], ["Fe", "1d", 0.5, 0.5, 0.5]]}}, "notes_on_the_results": {"notes": ["The relaxed crystal is itself among the listed phases, one from Alexandria.", "The magnetic order is undecided, since the lowest states are too close to rank with confidence."]}, "run_times": {"relaxation_and_ground_state": ["The learned potential PET-OMat, first guess at the structure, which DFT may not use (8 atoms): 9 s on 4 vCPUs (AMD EPYC).", "r²SCAN single point, 2 runs (8 atoms, spin-polarised): 32 s (98 k-points) and 33 s (256 k-points, light settings) on 4 vCPUs (AMD EPYC).", "r²SCAN relaxation, 4 runs (8 atoms, spin-polarised): from 17 s (768 k-points, 5 steps) to 35 s (324 k-points, 9 steps) on 16 vCPUs (AMD EPYC), summing to 98 s.", "r²SCAN single point, 34 runs: from 7 s (8 atoms, 288 k-points, light settings) to 37 s (8 atoms, 288 k-points, spin-polarised, light settings) on 4 vCPUs (AMD EPYC), summing to 13 min.", "r²SCAN single point, 12 runs (16 atoms, spin-polarised, light settings): from 9 s to 22 s (both of those: 144 k-points) on 16 vCPUs (AMD EPYC), summing to 3.1 min.", "r²SCAN relaxation (16 atoms, 243 k-points, spin-polarised, 9 steps): 2.2 min on 16 vCPUs (AMD EPYC).", "r²SCAN single point with band energies (8 atoms, 768 k-points, bands at 207 k-points, spin-polarised): 24 s on 16 vCPUs (AMD EPYC).", "Together these used 2.9 vCPU-hours."]}}